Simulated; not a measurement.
{"formula": "BaCaGe", "space_group": "P4/nmm", "property": "phonon spectrum", "method": {"name": "harmonic phonons by finite displacements in r²SCAN", "program": "The DFT code for the forces and phonopy 4.13 for the interpolation, with our own scripts for the force constants and sums", "known_error": "In our tests of r²SCAN on insulators without moments, the highest optical frequency at Γ, without any longitudinal shift, was typically 1.3% from the measured one (91 crystals) and the entropy at 298 K 1.2% (62), with nine in ten within about 6 and 4%, but one soft polar mode was 30% too low."}, "notes": ["The force constants are from frozen waves at 6 distinct wavevectors, on a superlattice that is at least 10 Å across. The softest waves were calculated again with more k-points.", "The sums over the modes are given whether or not the crystal survives to each temperature, and leave out anharmonicity and thermal expansion.", "An instability between the calculated wavevectors could be missed, as could a weak one to a uniform strain.", "The Debye temperature is that of a Debye spectrum with the same mean frequency, and can lie far from the usual one, which rests on the sound waves.", "The dispersion's lines are in the reciprocal axes of the conventional cell, and run from Γ up to the wave that doubles the primitive cell. A point with * is interpolated, which is least sure for the lowest branches, and can make a real mode imaginary. Without the LO–TO splitting, its longitudinal modes may be too low at ζ = 0, and any interpolated point is less sure."], "caution": "Some of these results are doubtful; see the notes after them.", "structure": {"origin_choice": 2, "cell": {"a": 5.08, "c": 7.917}, "sites": [["Ba", "2c", 0.25, 0.25, 0.3637], ["Ca", "2a", 0.75, 0.25, 0], ["Ge", "2c", 0.25, 0.25, 0.7824]], "relaxed_in": "r²SCAN", "starting_structure": "a calculated one from the Alexandria database"}, "values": {"has_imaginary_modes": false, "highest_frequency_cm-1": 234, "optical_frequencies_at_gamma_cm-1": [44, 44, 66, 66, 88, 102, 102, 122, 140, 140, 168, 168, 189, 212, 212], "frequencies_at_zone_boundary_cm-1": {"M": [20, 20, 77, 77, 82, 82, 100, 100, 118, 118, 126, 126, 130, 130, 166, 166, 234, 234], "Z": [27, 27, 34, 34, 66, 72, 72, 77, 100, 100, 105, 140, 159, 168, 168, 205, 212, 212], "A": [43, 43, 62, 62, 64, 64, 106, 106, 127, 127, 128, 128, 133, 133, 167, 167, 225, 225], "R": [48, 48, 50, 50, 75, 75, 88, 88, 103, 103, 144, 144, 164, 164, 189, 189, 190, 190], "X": [49, 49, 57, 57, 76, 76, 88, 88, 112, 112, 128, 128, 166, 166, 189, 189, 195, 195]}, "dispersion_cm-1": {"(ζ, 0, 0)": {"ζ = 0": [0, 0, 0, 44, 44, 66, 66, 88, 102, 102, 122, 140, 141, 167, 167, 189, 212, 212], "ζ = 1/8*": [19, 19, 29, 49, 52, 64, 66, 88, 102, 108, 121, 139, 141, 169, 171, 188, 211, 211], "ζ = 1/4*": [32, 39, 44, 61, 61, 67, 76, 87, 100, 118, 120, 134, 146, 173, 180, 183, 206, 206], "ζ = 3/8*": [41, 52, 54, 56, 69, 76, 83, 95, 98, 117, 126, 130, 154, 176, 180, 188, 198, 201], "ζ = 1/2": [49, 49, 57, 57, 76, 76, 88, 88, 112, 112, 128, 128, 166, 166, 189, 189, 195, 195]}, "(ζ, ζ, 0)": {"ζ = 0": [0, 0, 0, 44, 44, 66, 66, 88, 102, 102, 122, 140, 141, 167, 167, 189, 212, 212], "ζ = 1/8*": [24, 27, 37, 47, 62, 65, 68, 88, 105, 108, 121, 137, 141, 167, 178, 186, 202, 216], "ζ = 1/4*": [28, 50, 51, 58, 65, 73, 85, 101, 108, 118, 119, 130, 141, 167, 176, 178, 202, 223], "ζ = 3/8*": [23, 32, 69, 71, 79, 85, 88, 105, 117, 118, 126, 128, 134, 144, 166, 170, 225, 231], "ζ = 1/2": [20, 20, 77, 77, 82, 82, 100, 100, 118, 118, 126, 126, 130, 130, 166, 166, 234, 234]}, "(0, 0, ζ)": {"ζ = 0": [0, 0, 0, 44, 44, 66, 66, 88, 102, 102, 122, 140, 141, 167, 167, 189, 212, 212], "ζ = 1/8*": [9, 9, 20, 43, 43, 67, 67, 88, 102, 102, 120, 140, 142, 168, 168, 192, 212, 212], "ζ = 1/4*": [17, 17, 39, 40, 40, 69, 69, 86, 101, 101, 114, 140, 148, 168, 168, 198, 212, 212], "ζ = 3/8*": [24, 24, 36, 36, 56, 71, 71, 82, 100, 100, 108, 140, 156, 168, 168, 203, 212, 212], "ζ = 1/2": [27, 27, 34, 34, 66, 72, 72, 77, 100, 100, 105, 140, 159, 168, 168, 205, 212, 212]}}, "density_of_states": {"bin_width_cm-1": 20, "percent_of_modes": [0, 7, 12, 15, 11, 11, 10, 8, 11, 7, 6, 2]}, "mean_frequency_cm-1": 115, "mean_frequency_by_element_cm-1": {"Ba": 65, "Ca": 168, "Ge": 113}, "debye_temperature_of_the_mean_frequency_K": 221, "widest_gap_cm-1": 0, "zero_point_energy_meV_per_atom": 21.4, "vibrational_free_energy_meV_per_atom": {"50 K": 20, "100 K": 13, "200 K": -15, "298 K": -55, "600 K": -221, "1000 K": -501}, "vibrational_entropy_J_per_K_mol_atoms": {"50 K": 7.9, "100 K": 19.0, "200 K": 34.0, "298 K": 43.5, "600 K": 60.7, "1000 K": 73.3}, "isochoric_heat_capacity_J_per_K_mol_atoms": {"50 K": 12.0, "100 K": 19.5, "200 K": 23.3, "298 K": 24.2, "600 K": 24.7, "1000 K": 24.9}, "isochoric_specific_heat_at_298_K_J_per_g_K": 0.29, "mean_on_site_force_constant_N_per_m": {"Ba": 41, "Ca": 71, "Ge": 60}, "rms_displacement_along_one_axis_at_298_K_Å": {"Ba": 0.149, "Ca": 0.113, "Ge": 0.114}, "rms_displacement_along_one_axis_at_0_K_Å": {"Ba": 0.048, "Ca": 0.054, "Ge": 0.048}, "rms_displacement_by_axis_at_298_K_Å": {"Ba": {"c": 0.119, "perpendicular to c": 0.162}, "Ca": {"c": 0.126, "perpendicular to c": 0.107}, "Ge": {"c": 0.109, "perpendicular to c": 0.116}}}, "ground_state": {"method": "r²SCAN", "program": "dft", "energy_above_hull_meV_per_atom": 0, "magnetic_order": "none"}, "notes_on_the_results": {"notes": ["With so small a gap the electrons are smeared by 0.15 eV, as a metal's are, which can put some of them across it.", "The band gap in r²SCAN is too small for Born charges, so the LO–TO splitting is left out near Γ, and the top of each band of modes may be too low. So may the highest frequency, and any gap between the bands may be too wide or not be real.", "The zone's boundary is listed only where a wave doubles the cell. The softest mode there has 90% of its kinetic energy on Ba, and moves the atoms mostly perpendicular to c. Ba moves furthest.", "The spectrum has no gap wider than 6 cm⁻¹.", "The remaining notes are on the crystal's structure and ground state.", "In r²SCAN, a gap as narrow as this crystal's is often half the real one, or less."]}, "run_times": {"this_property": ["r²SCAN single point, 2 runs (6 atoms): 17 s (512 k-points) and 29 s (1,200 k-points) on 4 vCPUs (AMD EPYC).", "r²SCAN single point, 21 runs: from 18 s (6 atoms, 512 k-points) to 81 s (12 atoms, 600 k-points) on 16 vCPUs (AMD EPYC), summing to 13 min.", "phonopy, phonon spectrum and thermal properties from given force constants (6 atoms): 1 s on 4 vCPUs (Intel Xeon).", "phonopy, phonon density of states from given force constants (6 atoms): 1 s on 4 vCPUs (Intel Xeon).", "phonopy, phonon dispersion from given force constants (6 atoms): 1 s on 4 vCPUs (Intel Xeon).", "Together these used 3.5 vCPU-hours."]}}